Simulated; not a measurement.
{"formula": "FrTlCl2", "space_group": "R-3m", "property": "relaxed structure and formation energy", "method": {"name": "r²SCAN+rVV10", "program": "our DFT code", "known_error": "On compounds with a large volume per atom in our tests, it missed measured formation enthalpies by 0.06 eV per atom and volumes by 1.7% on average."}, "notes": ["A learned potential took the relaxation's first steps, and DFT finished it. No distortion of lower symmetry was looked for, except any that an order of spins or orbitals brings, so the crystal may be unstable against one.", "The values with spin–orbit coupling rest on a further run, with no atom moved. All the others leave it out. In our tests on six compounds, our DFT code and VASP differed by 0.01 eV per atom on average in the coupling's effect on the formation energy.", "The hull is built from a list of measured and predicted phases of these elements, in the same method. Most of those were relaxed by a learned potential and then loosely by DFT, which in a few left the potential's cell as it was.", "The formation energy is relative to bcc Fr (a calculated form, as the solid has never been made), hcp Tl and Cl₂ molecules.", "Our list of phases has no other structure of this formula, so none was compared.", "Nearly all the compounds of Fr from which the hull is built are copies of like elements' compounds, so a missing competing phase is likelier than usual.", "Francium has no stable isotope, so this crystal is radioactive.", "Without spin–orbit coupling, the gap in r²SCAN+rVV10 of a halide of Tl or Pb is typically about 10% too narrow.", "With spin–orbit coupling a gap in r²SCAN+rVV10 is usually too narrow, so it needn't be nearer the real one than the gap without."], "structure": {"cell": {"a": 4.744, "c": 23.143}, "sites": [["Fr", "3a", 0, 0, 0], ["Tl", "3b", 0, 0, 0.5], ["Cl", "6c", 0, 0, 0.2401]], "relaxed_in": "r²SCAN+rVV10", "before_relaxation": {"source": "a guess, made by putting other elements into another crystal's structure, with its cell estimated from like compounds, by learned potentials and a fit to DFT's volumes", "space_group": "R-3m", "cell": {"a": 4.802, "c": 23.443}, "sites": [["Fr", "3a", 0, 0, 0], ["Tl", "3b", 0, 0, 0.5], ["Cl", "6c", 0, 0, 0.2425]]}}, "values": {"formation_energy_eV_per_atom": -1.686, "energy_above_hull_meV_per_atom": 54, "band_gap_eV": 3.56, "gap_is_direct": false, "least_direct_gap_eV": 3.86, "density_g_per_cm3": 5.5, "volume_Å3_per_atom": 37.59, "magnetic_order": "none", "formation_energy_with_spin_orbit_eV_per_atom": -1.642, "band_gap_with_spin_orbit_eV": 3.38, "least_direct_gap_with_spin_orbit_eV": 3.67, "dimensions_of_bonding": 3, "is_polar": false, "nearest_neighbours_Å": {"Tl–Cl": 3.22, "Fr–Cl": 3.49}, "neighbours": {"Fr": "6 Cl at 3.49 Å [FrCl₆ octahedron, angles 86 to 94°]", "Tl": "6 Cl at 3.22 Å [TlCl₆ octahedron, angles 85 to 95°]", "Cl": "3 Tl at 3.22 Å and 3 Fr at 3.49 Å"}, "lowest_mixture_of_other_formulas": [{"formula": "FrCl", "space_group": "Pm-3m", "share_of_atoms": 0.5, "formation_energy_eV_per_atom": -2.266, "structure_is_by_analogy": true}, {"formula": "TlCl", "space_group": "Pm-3m", "share_of_atoms": 0.5, "formation_energy_eV_per_atom": -1.214, "structure_is_from": "the Materials Project"}], "energy_above_that_mixture_meV_per_atom": 54}, "notes_on_the_results": {"notes": ["Through its 6 Cl, Tl shares edges with 6 Tl. That count leaves out Fr.", "The relaxed crystal is itself among the listed phases, one built by analogy with a form of CsTlCl₂.", "No moments survive from a start with parallel spins.", "The band gap is indirect, from the zone-boundary point k = (0.5, 0, 0.5) to the zone-boundary point k = (0, 0, 1.5). The least direct gap lies at the zone-boundary point k = (0, 0, 1.5). Here k is in the reciprocal axes of the conventional cell."]}, "run_times": {"relaxation_and_ground_state": ["The learned potential PET-MAD, first guess at the structure, which DFT may not use (4 atoms): 20 s on 4 vCPUs (Intel Xeon).", "Our DFT code, r²SCAN+rVV10 single point, 2 runs (4 atoms): 10 s (49 k-points) and 26 s (64 k-points, spin-polarised) on 4 vCPUs (Intel Xeon).", "Our DFT code, r²SCAN+rVV10 relaxation, 2 runs (4 atoms): 41 s (256 k-points, 3 steps) and 64 s (64 k-points, 7 steps) on 4 vCPUs (Intel Xeon).", "Our DFT code, r²SCAN+rVV10 single point with band energies, 2 runs (4 atoms, 64 k-points): 12 s (bands at 20 k-points) and 16 s (bands at 48 k-points) on 4 vCPUs (Intel Xeon).", "Our DFT code, r²SCAN+rVV10+SOC single point with band energies (4 atoms, 49 k-points, bands at 9 k-points): 39 s on 4 vCPUs (Intel Xeon).", "Our DFT code, r²SCAN+rVV10+SOC single point with band energies (4 atoms, 49 k-points, with a search for the band edges over many further k-points): 33 s on 16 vCPUs (Intel Xeon).", "Together these used 24 vCPU-minutes."]}}